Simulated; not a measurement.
{"formula": "Pd2AuTe4", "space_group": "C2/m", "property": "relaxed structure and formation energy", "method": {"name": "r²SCAN+rVV10", "program": "dft"}, "notes": ["A learned potential took the relaxation's first steps, and DFT finished it. No distortion of lower symmetry was looked for, except any that an order of spins or orbitals brings, so the crystal may be unstable against one.", "The values with spin–orbit coupling rest on a further run, with no atom moved. All the others leave it out.", "The hull is built from a list of measured and predicted phases of these elements, in the same method. Most of those were relaxed by a learned potential and then loosely by DFT, which in a few left the potential's cell as it was.", "In our tests the cohesive energies of 22 transition metals missed by 0.4 eV per atom on average, and a compound carries its elements' errors in proportion.", "The states at the Fermi level are averaged over about 0.1 eV.", "A label such as Te1 counts that element's sites, in the structure's order.", "The formation energy is relative to fcc Pd (ferromagnetic in r²SCAN+rVV10, unlike the real metal; the moments lower that metal by about 10 meV per Pd atom), fcc Au and trigonal Te.", "Our list of phases has no other structure of this formula, so none was compared."], "values": {"formation_energy_eV_per_atom": -0.197, "energy_above_hull_meV_per_atom": 102, "cohesive_energy_eV_per_atom": 3.44, "band_gap_eV": 0.0, "states_at_fermi_level_per_eV_per_atom": 0.52, "unenhanced_sommerfeld_coefficient_mJ_per_K2_per_mol_of_atoms": 1.23, "density_g_per_cm3": 8.96, "volume_Å3_per_atom": 24.35, "magnetic_order": "none", "formation_energy_with_spin_orbit_eV_per_atom": -0.191, "band_gap_with_spin_orbit_eV": 0.0, "states_at_fermi_level_with_spin_orbit_per_eV_per_atom": 0.54, "dimensions_of_bonding": 3, "is_polar": false, "nearest_neighbours_Å": {"Pd–Te": 2.71, "Au–Te": 2.8}, "neighbours": {"Pd": "6 Te at 2.71 to 2.82 Å and 1 Au at 2.89 Å [PdTe₆ octahedron, angles 78 to 103°]", "Au": "6 Te (2 at 2.80 and 4 at 2.91 Å) and 2 Pd at 2.89 Å [AuTe₆ octahedron, angles 84 to 96°]", "Te1": "3 Pd (2 at 2.71 and 1 at 2.82 Å) and 1 Au at 2.80 Å", "Te2": "3 Pd (1 at 2.74 and 2 at 2.81 Å) and 2 Au at 2.91 Å"}, "shortest_distances_of_other_pairs_Å": {"Pd–Pd": 3.96}, "lowest_mixture_of_other_formulas": [{"formula": "PdTe2", "space_group": "P-3m1", "share_of_atoms": 0.857, "formation_energy_eV_per_atom": -0.349, "structure_is_from": "the Materials Project"}, {"formula": "Au", "share_of_atoms": 0.143}], "energy_above_that_mixture_meV_per_atom": 102}, "structure": {"cell": {"a": 13.281, "b": 4.237, "c": 7.093, "beta": 121.33}, "sites": [["Pd", "4i", 0.2549, 0, 0.2401], ["Au", "2a", 0, 0, 0], ["Te", "4i", 0.1223, 0, 0.7753], ["Te", "4i", 0.3614, 0, 0.6909]], "relaxed_in": "r²SCAN+rVV10", "before_relaxation": {"source": "a calculated one from the Alexandria database", "space_group": "C2/m", "cell": {"a": 13.439, "b": 4.296, "c": 7.181, "beta": 121.71}, "sites": [["Pd", "4i", 0.2553, 0, 0.2419], ["Au", "2a", 0, 0, 0], ["Te", "4i", 0.1241, 0, 0.776], ["Te", "4i", 0.3597, 0, 0.6908]]}}, "notes_on_the_results": {"notes": ["Through its 6 Te, Pd shares a face with 1 Au, edges with 6 Pd, and corners with 6 Au. Through its 6 Te, Au shares faces with 2 Pd, edges with 2 Au, and corners with 12 Pd.", "No lower state came from starting with parallel or opposed spins."], "on_the_method": {"known_error": "On compounds with a large volume per atom in our tests, it missed measured formation enthalpies by 0.06 eV per atom and volumes by 1.7% on average. Its competing phases and elements may have used any of our builds. Put on one zero, their energies agreed within 0.13 meV per atom in nine of ten, but about one magnetic run in fifty ended in another state."}}, "run_times": {"relaxation_and_ground_state": ["The learned potential PET-MAD, first guess at the structure, which DFT may not use (7 atoms): 11 s on 4 vCPUs (Intel Xeon).", "r²SCAN+rVV10 single point, 4 runs (7 atoms): from 10 s (200 k-points, light settings) to 17 s (48 k-points, spin-polarised) on 4 vCPUs (Intel Xeon), summing to 52 s.", "r²SCAN+rVV10 single point, 9 runs: from 6 s (7 atoms, 200 k-points, spin-polarised, light settings) to 15 s (14 atoms, 96 k-points, spin-polarised, light settings) on 16 vCPUs (AMD EPYC), summing to 93 s.", "r²SCAN+rVV10 relaxation, 2 runs (7 atoms): 14 s (216 k-points, 7 steps) and 17 s (560 k-points, 4 steps) on 16 vCPUs (AMD EPYC).", "r²SCAN+rVV10 single point with band energies (7 atoms, 288 k-points, bands at 372 k-points): 18 s on 16 vCPUs (AMD EPYC).", "r²SCAN+rVV10 single point with density of states (7 atoms, 135 k-points, 1,080-point k-mesh for the density of states): 12 s on 16 vCPUs (AMD EPYC).", "r²SCAN+rVV10+SOC single point with density of states (7 atoms, 135 k-points, 1,080-point k-mesh for the density of states): 33 s on 16 vCPUs (AMD EPYC).", "Together these used 54 vCPU-minutes."]}}